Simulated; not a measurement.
{"formula": "CaFeF5", "space_group": "P2_1/c", "property": "band gap and magnetic moments under pressure", "method": {"name": "r²SCAN+U (U = 2.5 eV on Fe), from cells of slightly less and more volume with the shape and atoms relaxed, at 0 K", "program": "dft", "known_error": "In our tests of r²SCAN on nine mostly stiff crystals without moments, the gap's dE/d ln V was on average 1.0 eV from the measured one and its dE/dP 7 meV per GPa, though a soft crystal's error per GPa can be many times that, and those tests say nothing of a magnet's slopes."}, "notes": ["The remaining notes are on the crystal's structure and ground state.", "In our tests on five chlorides and bromides, the gap in r²SCAN with a U was up to 1.5 eV too narrow. We have tested no fluoride, whose gap may be several eV too narrow.", "r²SCAN+U can choose the wrong magnetic order, or give one to a crystal that really has none."], "caution": "Some of these results are doubtful; see the notes after them.", "values": {"gap_slope_with_pressure_meV_per_GPa": null, "gap_slope_with_log_volume_eV": null, "least_direct_gap_slope_with_log_volume_eV": 0.08, "log_moment_slope_with_log_volume": 0.0, "hydrostatic_bulk_modulus_GPa": 53.5}, "structure": {"cell": {"a": 5.494, "b": 10.118, "c": 7.601, "beta": 109.8}, "sites": [["Ca", "4e", 0.0308, 0.02, 0.2549], ["Fe", "4e", 0.3934, 0.2457, 0.6], ["F", "4e", 0.104, 0.1196, 0.5551], ["F", "4e", 0.1434, 0.1117, 1.0036], ["F", "4e", 0.3254, 0.64, 0.3615], ["F", "4e", 0.3467, 0.2023, 0.3371], ["F", "4e", 0.3867, 0.6004, 0.8089]], "relaxed_in": "r²SCAN+U (U = 2.5 eV on Fe)", "starting_structure": "a calculated one from the Open Quantum Materials Database"}, "ground_state": {"method": "r²SCAN+U", "program": "dft", "energy_above_hull_meV_per_atom": 15, "band_gap_eV": 3.75, "magnetic_order": "antiferromagnetic"}, "notes_on_the_results": {"notes": ["With 2% less and more volume (steps of 0.02 in ln V), and the shape and atoms relaxed, in the same magnetic order, the pressure changes by +0.99 and −1.15 GPa, which is a bulk modulus of 53.5 GPa. Each 1% of volume changes a by 0.64%, b by 0.12% and c by 0.28%, and the angles too.", "The r²SCAN+U gap changes by +7 meV when squeezed and by +2 meV when stretched. Those make no single slope. The squeezed side alone gives a dE/d ln V of −0.36 eV and the stretched side 0.08, and neither counts as a result.", "The least direct gap changes by 0 meV when squeezed and by +4 meV when stretched, so its dE/d ln V is 0.08 eV and its dE/dP is −1.4 meV per GPa. The two sides differ, so that slope is rough.", "The integral of the spin density's size, which is 0.70 μB per atom, changes by −0.01% when squeezed and by 0.00% when stretched, so d ln m/d ln V is 0.00.", "A slope of under 1 eV in the volume is within the method's error, so even its sign is unsure.", "The remaining notes are on the crystal's structure and ground state.", "The crystal's relaxation moved far from the starting structure."]}, "run_times": {"this_property": ["r²SCAN+U relaxation in a fixed cell, 9 runs (28 atoms, 108 k-points, spin-polarised): from 73 s (4 steps) to 4.3 min (5 steps) on 16 vCPUs, summing to 25 min.", "r²SCAN+U single point with band energies, 3 runs (28 atoms, 108 k-points, bands at 37 k-points, spin-polarised): 81 s to 1.8 min each on 16 vCPUs (Intel Xeon), summing to 4.6 min.", "Together these used 7.9 vCPU-hours."]}}